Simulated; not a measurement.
{"film": "amorphous Ga–Zn oxide (Ga:Zn = 2:1)", "defect": "one N in place of an O", "series": "N atoms in place of O in amorphous Ga–Zn oxide (Ga:Zn = 2:1), from site to site", "method": "Plane-wave PAW DFT in our DFT code, at the one k-point (¼, ¼, ¼) and at the film's own fixed lattice. r²SCAN found the structures, with the middle of a smooth cutoff at 330 eV in the searches and then at 540 eV. HSE06, DD-PBE0 and HISS are single points at those structures, at 510 eV. DD-PBE0 has 1/ε∞ = 0.313 of exact exchange, by the film's calculated ε∞, and HISS is a double range-separated hybrid. An even number of electrons was relaxed without spin, and then tested for a lower magnetic state in r²SCAN, but not in the hybrids. \"HSE06, relaxed\" is no single point, but has each structure converged again in HSE06. At each charge DFT relaxed starting structures about the site. Where a first round of those gave a form of the wanted sort, with an even number of electrons, a learned potential proposed more. The lowest form of that sort was taken, which needn't be the lowest in the cell. Where hops were searched, it then settled, step by step, into any lower minimum that it reaches with its charge kept, either over less than 0.2 eV or, if that minimum is no hop away, by a way no higher than its lowest hop. The film wasn't annealed about it. At −1 it's the ion N³⁻ at the chosen O's site, or within 2.5 Å of it. At 0 that N has one hole, and at +1 it's bonded to a neighbouring O, wherever the two then lie. A lone N with two holes, or one that is bonded to several O, wasn't searched. A single hole counts as trapped if two atoms have at least 0.45 of its spin in r²SCAN, by Hirshfeld's moments. r²SCAN tends to spread a hole, and to distort the film too little about it. It may find none where a hybrid would, and the hybrids' single points may bind one too weakly. That, or a missed form, would make the correlation energy U too low. A formation energy has the Fermi level at the same method's conduction edge, counts N from ½N₂ and O from ½O₂ at rest, and has Kumagai and Oba's correction for a charge's images. A level (q/q′) is the Fermi level at which those charges' lowest forms tie. Unless they say otherwise, levels are counted from the same method's conduction edge in the perfect cell, with its atoms at rest, so a positive one is in the band. The valence edge is that cell's highest filled level, and a level under it means that the holes would rather be in the band. Two charges' forms may lie at different places, and what is calculated from both then includes the energy of that move. The edges are from a 2×2×2 mesh through Γ. Electrons that spread over more than a quarter of the atoms are the band's, and give no value. Atoms' charges and spins, lengths and harmonic wavenumbers are r²SCAN's, the last with all but the defect's own atoms held. A free energy adds the ideal gases, those atoms' modes and an O₂'s spin states, less the chosen O's three modes for each O of the film that those atoms include or replace, and no other change in the film's vibrations or edges. To see whether the glass itself had relaxed, each of r²SCAN's forms was undone and relaxed, which can miss a gain. A form one hop away wasn't, and may include one. It's the end of a hop that was recorded, and others may end lower. In, Ga and Zn count as bonded to O, F or N within 2.65, 2.35 and 2.5 Å, and to Cl within 0.35 more. Two anions are bonded within 2.1 Å, or 2.3 with Cl. A metal's count of O leaves out an added O₂. Its bond to O is broken or made if it passes that length by 0.15 Å on both sides. Coordinates are in Å from the middle of the defect's anions, or from the O that has most of a lone hole, as are a form's distances to the chosen site and to other forms. The film's change leaves out any atom that is added or taken out, with its bonds.", "film's_making": "The film is modelled by 8 cubic, periodic and stoichiometric cells of 168 atoms, with no surface and no hydrogen of their own. A learned potential cooled each from a melt, at 10 K/ps from 1,900 to 700 K, at no pressure. r²SCAN relaxed the cells to zero pressure, though a cube keeps a shear stress of about 1 GPa, and aged them: it put a vacancy (neutral, and +2) or a proton at each O, or a hydride beside each metal atom, relaxed, undid that and relaxed again, and kept any form that was over 0.04 eV lower with no O–O or metal–metal bond. A wider search can still find lower ones. A sputtered or ALD film isn't made so, and its structure may differ.", "known_errors": "At 30 sites of ten such defects in three compositions, r²SCAN's search was repeated with up to twice the starts and other random shakes. Of their 55 forms, 51 kept their energy within 0.05 eV. The other four differed by 0.3 to 0.5 eV (20 to 35% of r²SCAN's mean gap), two each way, so a search can miss a lower form. In cells four times as large, relaxed again in r²SCAN at the lower cutoff and with no new search, 55 formation energies moved by 0.13 eV, and 39 levels by 0.12 (root mean squares; both about 9% of that gap). Those of charged added O, of two holes and of two trapped electrons moved by up to 0.5. At the same structures, 16 r²SCAN levels differed in VASP by 0.04 eV, and 47 formation energies by 0.08 (root mean squares; 3 and 6% of that gap). From each method's conduction edge, 27 two-electron levels of added O, and of N, F or Cl in an O's place, lay on average 0.60 eV higher in r²SCAN than in the RPA with G₀W₀'s edge, and 0.42 higher in HSE06 (20 and 14% of G₀W₀'s gap). DD-PBE0's and HISS's differed from the RPA's by 2 and 4% of it (root mean squares).", "lab_check": "No energy or level of this defect in an amorphous film was compared with a measurement, so those and their trends with composition are unchecked. In crystals, the enthalpies of making Zn₃N₂, GaN and InN from their metals' oxides and N₂, with O₂ given off, were compared with measured ones, at 298 K and with r²SCAN's harmonic modes. HSE06's were 8% too low (0.39 eV for each N; a root mean square), which misses our bar of 0.2 eV, DD-PBE0's 8%, r²SCAN's 6% and HISS's 3%. HSE06's changes between metals were off by 22% of the measured changes, within our bar of 50%. In crystalline ZnO, the (0/−1) level's depth under the conduction edge was compared with a measured optical threshold. HSE06's was 45% too shallow (0.95 eV), which misses our bar of 0.3 eV, r²SCAN's 72%, DD-PBE0's 30% and HISS's 27%, though a threshold can overstate a level's depth. There HSE06 puts most of the neutral form's hole on N, as is observed. The level's change between oxides is unchecked. HSE06's gap of amorphous InGaZnO₄ is 21% under measured ones, and DD-PBE0's and HISS's are 8 to 9% over.", "cell": {"atoms": "Ga48 Zn24 O96", "side_Å": 12.8, "film's_density_g/cm³": 5.08}, "site": "cell 4, site 104 (Ga2Zn), an O that was chosen at random, apart from its cell's others", "that_O_in_the_perfect_film": {"its_metals_(and_how_many_O_each_has)": "Ga at 1.83 Å (4 O), Ga at 1.84 Å (5 O), Zn at 2.02 Å (4 O)", "Bader_charge_e": -1.32, "electron's_potential_energy_over_the_mean_at_O_eV": 0.25, "atoms_within_3.5_Å_of_it_xyz": "O 0.00 0.00 0.00; Ga 1.36 -0.60 -1.08; Ga -1.20 1.27 -0.56; Zn 0.43 -0.68 1.86; O -1.72 0.56 -2.22; O 2.32 -0.44 1.73; O 1.64 -2.39 -0.85; O -0.23 0.75 2.92; O 1.28 0.12 -2.77; O -0.87 2.71 1.13; O -2.88 1.05 0.34; O 2.97 0.32 -0.82; O -0.66 2.91 -1.34; Ga 3.00 1.01 0.88; Ga -0.31 0.73 -3.36; O 0.03 -2.52 2.42"}, "cell's_gap_eV": {"r²SCAN": 1.93, "HSE06": 3.16, "DD-PBE0": 4.5, "HISS": 4.12, "HSE06, relaxed": 3.23}, "calculated_static_permittivity_in_the_correction": 10.4, "charges": [{"charge": "+1", "starting_structures": "33, of which 2 shared their charge with a band, or had no bond to hold it", "it_is": "N bonded to an O", "bonds": ["O–N at 1.524 Å"], "its_anions": [{"atom": "O", "its_metals_(and_how_many_O_each_has)": "Ga at 1.84 Å (4 O), Zn at 2.12 Å (4 O)", "Bader_charge_e": -0.91}, {"atom": "N", "its_metals_(and_how_many_O_each_has)": "Ga at 1.83 Å (3 O), Ga at 1.87 Å (4 O)", "Bader_charge_e": -0.93}], "from_the_chosen_site_Å": 1.75, "film's_change": {"furthest_move": "Zn by 1.30 Å", "move_over_0.5_Å": "1 Zn, 2 Ga and 1 O", "bonds_broken": "2 Ga–O and 1 Zn–O", "bonds_made": "2 Ga–O and 1 Zn–O"}, "atoms_within_3.5_Å_xyz": "O 0.22 0.00 -0.73; N -0.22 0.00 0.73; Ga 0.97 -1.27 1.30; Ga -1.21 0.27 -1.85; Ga -1.90 0.80 0.85; Zn 2.21 0.70 -0.88; O 2.54 -0.33 0.68; O -2.68 0.18 -0.79; O -1.59 2.51 0.12; O 1.61 2.45 -1.52; O 1.08 -3.03 0.88; Ga 2.56 0.88 2.09; O -0.99 1.95 -2.67", "its_own_atoms'_wavenumbers_cm⁻¹": [897, 803, 599, 313, 211, 201], "highest_filled_Kohn–Sham_level,_where_it's_over_the_valence_edge_and_lies_at_the_defect,_from_the_conduction_edge_eV": {"r²SCAN": -0.95, "HSE06": -2.02, "DD-PBE0": -3.34, "HISS": -2.98, "HSE06, relaxed": -1.83}, "formation_energy_eV": {"r²SCAN": 6.28, "HSE06": 6.53, "DD-PBE0": 7.14, "HISS": 7.11, "HSE06, relaxed": 6.53}, "of_which_the_images'_correction_in_r²SCAN_eV": 0.14, "to_add_for_a_free_energy_eV": {"against": "1 bar of N₂ and 0.2 bar of O₂"}}, {"charge": "0", "starting_structures": "7, of which 1 shared their charge with a band, or had no bond to hold it", "its_anions": [{"atom": "N", "its_metals_(and_how_many_O_each_has)": "Ga at 1.89 Å (3 O), Ga at 1.90 Å (4 O), Zn at 1.98 Å (3 O)", "Bader_charge_e": -1.17, "spin": 0.76}], "atoms_with_at_least_0.1_of_the_hole's_spin": [{"atom": "N", "its_metals_(and_how_many_O_each_has)": "Ga at 1.89 Å (3 O), Ga at 1.90 Å (4 O), Zn at 1.98 Å (3 O)", "Bader_charge_e": -1.17, "spin": 0.76, "is_the_defect's_own_atom": true}], "from_the_chosen_site_Å": 0.06, "film's_change": {"furthest_move": "O by 0.08 Å"}, "atoms_within_3.5_Å_xyz": "N 0.00 0.00 0.00; Ga 1.41 -0.57 -1.12; Ga -1.21 1.33 -0.60; Zn 0.43 -0.65 1.81; O -1.68 0.58 -2.26; O 2.34 -0.39 1.72; O -0.15 0.79 2.94; O 1.70 -2.37 -0.91; O -0.85 2.76 1.12; O -2.90 1.14 0.29; O 1.35 0.13 -2.84; O 3.01 0.36 -0.85; Ga 3.04 1.05 0.85; O -0.68 2.96 -1.37; O -2.54 -1.04 2.14; O 0.06 -2.47 2.45; Ga -0.25 0.75 -3.39", "formation_energy_eV": {"r²SCAN": 4.46, "HSE06": 4.58, "DD-PBE0": 4.59, "HISS": 4.65, "HSE06, relaxed": 4.57}}, {"charge": "−1", "starting_structures": "23", "it_is": "a nitride ion", "its_anions": [{"atom": "N", "its_metals_(and_how_many_O_each_has)": "Ga at 1.82 Å (3 O), Ga at 1.82 Å (3 O), Zn at 1.92 Å (3 O)", "Bader_charge_e": -1.6}], "from_the_chosen_site_Å": 0.24, "film's_change": {"furthest_move": "O by 0.22 Å"}, "atoms_within_3.5_Å_xyz": "N 0.00 0.00 0.00; Ga -1.05 1.36 -0.59; Ga 1.42 -0.48 -1.04; Zn 0.55 -0.46 1.78; O -1.64 0.85 -2.33; O 1.86 -2.28 -0.90; O -2.81 1.29 0.30; O 2.49 -0.26 1.87; O 1.46 0.21 -2.79; O 0.03 0.92 3.06; O 3.11 0.38 -0.79; O -0.71 2.93 1.22; O -0.54 3.07 -1.29; O 0.22 -2.32 2.51; O -2.46 -0.93 2.20; Ga 3.14 1.12 0.89; Ga -0.12 0.86 -3.35; Ga -3.36 -0.46 0.71", "its_own_atoms'_wavenumbers_cm⁻¹": [811, 664, 239], "highest_filled_Kohn–Sham_level,_where_it's_over_the_valence_edge_and_lies_at_the_defect,_from_the_conduction_edge_eV": {"r²SCAN": -0.41, "HSE06": -1.33, "DD-PBE0": -2.58, "HISS": -2.11, "HSE06, relaxed": -1.37}, "formation_energy_eV": {"r²SCAN": 4.06, "HSE06": 3.84, "DD-PBE0": 3.35, "HISS": 3.66, "HSE06, relaxed": 3.81}, "of_which_the_images'_correction_in_r²SCAN_eV": 0.15, "to_add_for_a_free_energy_eV": {"against": "1 bar of N₂ and 0.2 bar of O₂", "100 °C": -0.06}}], "between_the_charges'_forms_in_r²SCAN_Å": {"+1 and 0": 1.8, "+1 and −1": 1.9, "0 and −1": 0.2}, "levels_from_the_conduction_edge_eV": {"(+1/−1)": {"r²SCAN": -1.11, "HSE06": -1.34, "DD-PBE0": -1.89, "HISS": -1.72, "HSE06, relaxed": -1.36}, "(+1/0)": {"r²SCAN": -1.82, "HSE06": -1.95, "DD-PBE0": -2.54, "HISS": -2.45, "HSE06, relaxed": -1.96}, "(0/−1)": {"r²SCAN": -0.4, "HSE06": -0.74, "DD-PBE0": -1.25, "HISS": -1.0, "HSE06, relaxed": -0.76}}, "those_levels_over_the_valence_edge_eV": {"(+1/−1)": {"r²SCAN": 0.82, "HSE06": 1.81, "DD-PBE0": 2.61, "HISS": 2.4, "HSE06, relaxed": 1.87}, "(+1/0)": {"r²SCAN": 0.11, "HSE06": 1.2, "DD-PBE0": 1.96, "HISS": 1.67, "HSE06, relaxed": 1.27}, "(0/−1)": {"r²SCAN": 1.54, "HSE06": 2.42, "DD-PBE0": 3.26, "HISS": 3.12, "HSE06, relaxed": 2.47}}, "correlation_energy_U,_the_second_electron's_level_less_the_first's_eV": {"r²SCAN": 1.43, "HSE06": 1.21, "DD-PBE0": 1.3, "HISS": 1.46, "HSE06, relaxed": 1.2}, "stablest_of_these_charges_at_the_conduction_edge,_before_any_hop": {"r²SCAN": "−1", "HSE06": "−1", "DD-PBE0": "−1", "HISS": "−1", "HSE06, relaxed": "−1"}, "those_methods_agree_on_it": true, "formation_energy_of_this_site's_bare_vacancy,_before_any_settling_elsewhere,_by_charge_eV": {"+2": {"r²SCAN": 4.76, "HSE06": 5.25, "DD-PBE0": 6.47, "HISS": 6.4}, "0": {"r²SCAN": 3.88, "HSE06": 3.79, "DD-PBE0": 3.94, "HISS": 4.24, "HSE06, relaxed": 3.78}}, "energy_of_filling_it_from_½N₂,_with_electrons_at_the_conduction_edge_eV": {"from charge 0 to −1": {"r²SCAN": 0.18, "HSE06": 0.05, "DD-PBE0": -0.59, "HISS": -0.58, "HSE06, relaxed": 0.02}, "from charge +2 to −1": {"r²SCAN": -0.7, "HSE06": -1.41, "DD-PBE0": -3.13, "HISS": -2.75}}, "note_on_the_runs": "A run of rough relaxations has up to four, with the time of all and the steps of the longest.", "run_times": ["rough r²SCAN relaxations of a search, in our DFT code, 32 runs (168 atoms): 62 to 3,185 s each on 4 vCPUs (AMD EPYC, Intel Xeon).", "relaxations with a learned potential, and not DFT, 2 runs (168 atoms): 6 to 8 s each on one shared H100.", "r²SCAN relaxation and single point, in our DFT code, 3 runs (168 atoms): 487 to 758 s each on 8 vCPUs (Intel Xeon).", "single points in HSE06, DD-PBE0, HISS, with the search for lower states, in our DFT code, 3 runs (168 atoms): 38 to 104 s each on one H100.", "HSE06 relaxation and single point, in our DFT code, 3 runs (168 atoms): 22 to 44 s each on one H100.", "r²SCAN force constants by finite differences, in our DFT code, 3 runs (168 atoms): 155 to 485 s each on 8 vCPUs (AMD EPYC).", "the molecule N₂ in each method, with its modes, in our DFT code (2 atoms): 212 s on 8 vCPUs (Intel Xeon).", "the molecule O₂ in each method, in our DFT code (2 atoms): 43 s on one H200.", "rough r²SCAN relaxations of a search, in our DFT code (168 atoms): 7 s on one H200.", "r²SCAN relaxation and single point, in our DFT code (168 atoms): 10 s on one H200.", "single points in HSE06, DD-PBE0, HISS, with the search for lower states, in our DFT code (168 atoms): 38 s on one H200.", "HSE06 relaxation and single point, in our DFT code (168 atoms): 18 s on one H200.", "single points in r²SCAN, HSE06, DD-PBE0, HISS, with the search for lower states, in our DFT code (168 atoms): 110 s on one H200.", "single points in HSE06, with the search for lower states, in our DFT code (168 atoms): 33 s on one H200."]}